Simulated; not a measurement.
{"formula": "Sc2Mn3Si4", "space_group": "P2_1/c", "property": "altermagnetism and spin splitting", "method": {"name": "r²SCAN", "program": "dft", "known_error": "Its classing of a given order agreed with a second analysis for all 137 antiferromagnets in our tests, so it is as sure as the calculated order and structure."}, "notes": ["The remaining notes are on the crystal's structure and ground state.", "r²SCAN can give a metal moments that are too large, or that the real one lacks, and can choose the wrong order."], "structure": {"cell": {"a": 6.507, "b": 6.564, "c": 6.488, "beta": 109.33}, "sites": [["Sc", "4e", 0.3117, 0.1722, 0.4383], ["Mn", "2a", 0, 0, 0], ["Mn", "4e", 0.2579, 0.6586, 0.2524], ["Si", "4e", 0.006, 0.6337, 0.8706], ["Si", "4e", 0.408, 0.5459, 0.6331]], "relaxed_in": "r²SCAN", "starting_structure": "a calculated one from the Alexandria database"}, "values": {"is_altermagnet": false, "largest_spin_moment_within_a_sphere_μB": 2.85, "best_other_order_less_best_altermagnet_meV_per_magnetic_atom": -8.3}, "ground_state": {"method": "r²SCAN", "program": "dft", "energy_above_hull_meV_per_atom": 9, "magnetic_order": "antiferromagnetic"}, "notes_on_the_results": {"notes": ["In the calculated order, spins are parallel out to 3.46 Å, and opposed in all of the Mn2–Mn2 pairs at 4.23 Å and in none at 4.36 Å. An element's sites are numbered as they come in the structure. The real crystal's pattern can be another.", "It isn't an altermagnet, since a translation takes one spin's atoms to the other's, which makes the two spins' bands the same at every k-point. Of the orders that were searched, the best altermagnet lies 8.3 meV per Mn higher. That compares the best order of each sort on the structure and k-points of the search's rougher runs, and so leaves out what each gains by relaxing."]}}